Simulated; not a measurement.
{"formula": "Sc2AlF9", "space_group": "P-3m1", "property": "refractive index and optical absorption", "method": {"name": "r²SCAN by independent particles, moved to HSE06's gap, without excitons, local fields, phonons or spin–orbit coupling", "program": "dft", "known_error": "In our tests on 54 crystals with direct gaps over 1.2 eV, it missed the refractive index measured below the gap by 3% on average, while Abbe numbers were about a quarter too high, and absorption near the edge was often only half the measured."}, "notes": ["The onsets rest on HSE06's gap, which is too narrow in such halides, and leave out excitons, which lower a real edge and so take back part of that error. In our tests on five, that gap lay from 1.5 eV under the measured edge of absorption to 0.3 above it.", "The remaining notes are on the crystal's structure and ground state.", "The gap of a halide in r²SCAN is typically 25 to 35% too narrow, by our tests."], "structure": {"cell": {"a": 5.486, "c": 6.748}, "sites": [["Sc", "2d", "1/3", "2/3", 0.3188], ["Al", "1a", 0, 0, 0], ["F", "3f", 0.5, 0, 0.5], ["F", "6i", 0.1561, 0.8439, 0.1531]], "relaxed_in": "r²SCAN", "starting_structure": "a calculated one, made by putting other elements into a structure from the Materials Project or the Crystallography Open Database and relaxing it with the learned potential PET-OMat"}, "values": {"refractive_index_at_long_wavelengths": 1.4, "electronic_permittivity": 1.96, "refractive_index_at_589_nm": 1.41, "birefringence_at_long_wavelengths": 0.003, "birefringence_at_589_nm": 0.003, "abbe_number": 86, "onset_of_direct_absorption_at_1_per_μm_eV": 9.18, "onset_above_band_gap_eV": 0.2, "onset_of_direct_absorption_at_10_per_μm_eV": 9.35, "direct_absorption_at_589_nm_per_μm": 0, "efficiency_of_an_ideal_solar_cell_0.5_μm_thick_by_direct_absorption_percent": 0.0}, "ground_state": {"method": "r²SCAN", "program": "dft", "energy_above_hull_meV_per_atom": 6, "magnetic_order": "none"}, "notes_on_the_results": {"notes": ["Every transition is moved up by 1.85 eV, which makes the least direct gap 9.03 eV, as in HSE06. The band gap in HSE06 is 8.98 eV, and without phonons nothing is absorbed between the two.", "The transition across r²SCAN's least direct gap, at A, is forbidden or nearly so: its Kane energy 2|p|²/m is under 0.01 eV. The first transition at that point whose mean Kane energy is 1 eV or more lies 0.47 eV higher.", "The polarisations' onsets lie close together: their spread, from where one reaches 1 per μm to where all do, is 0.01 eV.", "Up to 16 eV, the mean ε₂, smoothed, has peaks of 3.4 at 9.8 eV, 1.8 at 11.7 eV, 3.0 at 13.0 eV and 0.78 at 15.7 eV."]}, "run_times": {"this_property": ["HSE06 single point with band energies (12 atoms, 36 k-points, bands at 3 k-points): 17 s on 16 vCPUs (AMD EPYC).", "r²SCAN single point with independent-particle optics, 2 runs (12 atoms, 5×5×5 k-mesh): 10 s (1 k-point for the optics, 38 empty bands) and 3.9 min (53 empty bands) on 4 vCPUs (AMD EPYC).", "Together these used 21 vCPU-minutes."]}}